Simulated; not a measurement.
{"formula": "Cu2HgO4", "space_group": "I4_1/a", "property": "point defect", "of": {"defect": "Cr on Cu's site"}, "method": {"name": "HSE06 supercell at one k-point, with the atoms held where r²SCAN left them after a search in PBEsol, and corrected for its size", "program": "VASP 6.6.1, with our DFT code for the band gap and the permittivities, and pydefect 0.10.1 for the correction", "known_error": "Twelve levels of V to Ni in five semiconductors, none an oxide or halide, lay 0.2 eV too near the valence band on average and up to 0.75."}, "notes": ["Charges from +3 to +1 were calculated, in a supercell of 84 atoms whose images lie 10.2 Å apart. There, at one mean-value k-point, away from Γ, VASP relaxed 17 defect structures with PBEsol, and then, with r²SCAN, the best at each charge that the defect held. A relaxation stops, often at its first step in the second functional, once it is predicted to gain under 4 meV more in the first or 8 meV in the second, and that gain is counted. One that runs out of steps may have up to 50 meV left. The size correction (after Kumagai and Oba) uses a static permittivity of 14.0 to 18.8 by axis, from our DFT code's perturbation theory with r²SCAN. That functional gives this crystal a direct gap of only 0.51 eV, so the permittivity is a rough one, from a coarse k-mesh that avoids the points of high symmetry.", "Where Cr has a partly filled d or f shell, its levels are less sure, since its structures and spins come from semilocal functionals, and a hybrid too can misplace such a shell.", "Only the nearest neighbours are listed, so longer bonds may be left out."], "caution": "Some of these results are doubtful; see the notes after them.", "structure": {"origin_choice": 2, "cell": {"a": 5.762, "c": 9.348}, "sites": [["Cu", "8c", 0, 0, 0], ["Hg", "4b", 0, 0.25, 0.625], ["O", "16f", 0.1367, 0.0211, 0.824]], "relaxed_in": "r²SCAN", "starting_structure": "a calculated one, made by putting other elements into a structure from the Materials Project or the Crystallography Open Database and relaxing it with the learned potential PET-OMat"}, "values": {"host_band_gap_eV": 1.61, "stable_charges": [1, 0], "further_charges_may_be_stable": true, "transition_levels": [{"charges": "+1/0", "above_valence_band_eV": null, "below_conduction_band_eV": null}]}, "ground_state": {"method": "r²SCAN", "program": "our DFT code", "energy_above_hull_meV_per_atom": 0, "magnetic_order": "none"}, "notes_on_the_results": {"notes": ["VASP then ran HSE06 on three of the defect's structures and on the perfect cell, with the atoms held. Those are the states that were stable in r²SCAN or might become so, with any other spin that lay lowest in PBEsol but that neither of the two could hold, and the hybrid hasn't tested any other charge. The valence-band top is the perfect cell's highest level, moved by r²SCAN's step from its k-point to the true top, and the gap of 1.6 eV is HSE06's by our DFT code. These values leave out spin–orbit coupling, which narrows the ground state's gap by 0.02 eV.", "As the Fermi level rises through the gap, the defect's charge goes from +1 to 0. (+1/0) isn't settled: at a charge of 0, a further electron may well be held like the one before it, but this method can't show by how much. It isn't known whether the defect can turn negative.", "Counting from the valence-band top, the study from r²SCAN's energies, in the same gap, has (+3/+2) at 0.12 eV; (+2/+1) at 0.63 eV; (+1/0) not settled.", "At a charge of +1, with two unpaired electrons and 81% of the atoms' spin on one Cr, it has 6 O at 1.84 to 2.08 Å, where Cu had 4 O at 1.83 Å, and 2 O atoms have moved 0.7 Å towards the defect's site.", "The remaining notes are on the crystal's structure and ground state.", "Learned potentials relaxed some other structures of this formula and put them higher, and DFT didn't calculate them, so one may still be lower.", "In r²SCAN, a gap as narrow as this crystal's is often half the real one, or less."]}, "run_times": {"this_property": ["Our DFT code, r²SCAN single point (14 atoms, 4×4×4 k-mesh): 6 s on 4 vCPUs (Intel Xeon).", "Our DFT code, HSE06 single point with band energies (14 atoms, 5×5×5 k-mesh, bands at 1 k-point): 1.8 min on 16 vCPUs (Intel Xeon).", "Our DFT code, r²SCAN single point with band energies (14 atoms, 5×5×5 k-mesh, bands at 4 k-points): 6 s on 4 vCPUs (Intel Xeon).", "Our DFT code, r²SCAN DFPT permittivity and Born charges with their ground state (14 atoms, 4×4×4 k-mesh): 4.7 min on 16 vCPUs (Intel Xeon).", "Our DFT code, r²SCAN DFPT Γ-point phonons with their ground state (14 atoms, 4×4×4 k-mesh): 16 min on 16 vCPUs (Intel Xeon).", "pydefect, finite-size charge corrections, 23 runs: 2 to 3 s each on 4 vCPUs, summing to 55 s.", "Its runs, timed or not, include those on the perfect crystal, and the semilocal search for the defect's structures."]}}